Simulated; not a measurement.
{"formula": "Y2Zr2O7", "space_group": "C2/m", "property": "spin–orbit splittings at the band edges", "method": {"name": "r²SCAN with spin–orbit coupling", "program": "dft", "known_error": "In our tests on 11 semiconductors with no atom heavier than tellurium, r²SCAN's split-off energies were typically 5% under the measured ones (in Carrier and Wei, arXiv:cond-mat/0403409), while its gaps are usually too narrow, and its spin splittings have had only one test against measurement (Sakano et al., arXiv:1205.3005)."}, "notes": ["The bands, and so the gap, were made self-consistent with spin–orbit coupling, with no atom moved.", "The crystal has an inversion, which with time reversal keeps every level twofold, so no band's spins are split.", "Coordinates of k are in the reciprocal axes of the conventional cell.", "The remaining notes are on the crystal's structure and ground state.", "The gap in r²SCAN is typically 20 to 30% too narrow, by our tests."], "caution": "The crystal's structure or ground state is in some doubt; see the notes after the results.", "structure": {"cell": {"a": 6.941, "b": 9.44, "c": 5.564, "beta": 99.84}, "sites": [["Y", "4g", 0, 0.3087, 0], ["Zr", "4i", 0.2569, 0, 0.4007], ["O", "2c", 0, 0, 0.5], ["O", "4i", 0.442, 0, 0.7315], ["O", "8j", 0.2328, 0.1742, 0.2009]], "relaxed_in": "r²SCAN", "starting_structure": "a calculated one from the Materials Project"}, "values": {"r²SCAN_gap_without_the_coupling_eV": 4.96, "r²SCAN_gap_with_the_coupling_eV": 4.96, "valence_top_at": "zone-boundary point k = (0, 1, 0.5)", "conduction_bottom_at": "Γ", "valence_spin_splitting_meV": 0, "valence_spin_splitting_coefficient_α_eV_Å": 0, "conduction_spin_splitting_meV": 0, "conduction_spin_splitting_coefficient_α_eV_Å": 0}, "ground_state": {"method": "r²SCAN", "program": "dft", "energy_above_hull_meV_per_atom": 127, "magnetic_order": "none"}, "notes_on_the_results": {"notes": ["Without the coupling, neither edge is a threefold level that lies clear of the other bands, so no split-off energy is given.", "The remaining notes are on the crystal's structure and ground state.", "Another structure of this formula, one from the Materials Project in space group Fd-3m, lies 73 meV per atom below the crystal."]}, "run_times": {"this_property": ["r²SCAN+SOC single point with band energies (11 atoms, 60 k-points, with a search for the band edges over many further k-points): 14 s on 16 vCPUs (AMD EPYC)."]}}